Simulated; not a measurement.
{"formula": "YMgAlSe4", "space_group": "Imma", "property": "effective masses", "method": {"name": "r²SCAN+rVV10 without spin–orbit coupling or phonons, as the bare bands' conductivity masses, averaged over each edge's carriers at 300 K", "program": "The DFT code and BoltzTraP2 26.3.1", "known_error": "In our tests against HSE06 with spin–orbit coupling, r²SCAN's mean masses were 8% off for the electrons of 12 semiconductors and 13% off for the holes of nine, which were mostly too light."}, "notes": ["A carrier's mass is the harmonic mean over directions.", "The distance to the next band is the least at one k-point, among the states within 0.1 eV of the edge."], "caution": "The crystal's structure or ground state is in some doubt; see the notes after the results.", "structure": {"cell": {"a": 7.867, "b": 7.874, "c": 11.121}, "sites": [["Y", "4c", 0.25, 0.25, 0.25], ["Mg", "4a", 0, 0, 0], ["Al", "4e", 0, 0.25, 0.619], ["Se", "8h", 0, 0.0065, 0.7524], ["Se", "8i", 0.2408, 0.25, 0.9963]], "relaxed_in": "r²SCAN+rVV10", "starting_structure": "a calculated one from the Alexandria database"}, "values": {"electron_mass_mₑ": 0.27, "electron_masses_by_direction_mₑ": {"along b": 0.23, "along c": 0.29, "along a": 0.3}, "electron_density_of_states_mass_mₑ": 0.26, "effective_density_of_conduction_states_at_300_K_per_cm3": 3.3e+18, "conduction_bottom_at": "Γ", "distance_to_the_next_conduction_band_eV": 1.33, "hole_mass_mₑ": 0.94, "hole_masses_by_direction_mₑ": {"along a": 0.67, "along c": 1.0, "along b": 1.4}, "hole_density_of_states_mass_mₑ": 1.6, "effective_density_of_valence_states_at_300_K_per_cm3": 5e+19, "valence_top_at": "Γ", "distance_to_the_next_valence_band_eV": 0.0}, "ground_state": {"method": "r²SCAN+rVV10", "program": "dft", "energy_above_hull_meV_per_atom": 58, "magnetic_order": "none"}, "notes_on_the_results": {"notes": ["The remaining notes are on the crystal's structure and ground state.", "At its size, the gap in r²SCAN+rVV10 is typically 20 to 40% too narrow, by our tests, and can be under half the real one."]}, "run_times": {"this_property": ["r²SCAN+rVV10 single point with band energies, 6 runs (14 atoms, 3×3×3 k-mesh): from 7 s (bands at 33 k-points) to 23 s (bands at 320 k-points) on 16 vCPUs (AMD EPYC), summing to 98 s.", "BoltzTraP2, band interpolation and Boltzmann transport (14 atoms, 6 bands, 695 irreducible k-points): 20 s on 4 vCPUs (AMD EPYC).", "Together these used 27 vCPU-minutes."]}}